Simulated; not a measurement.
{"formula": "KNaNdTaO5", "space_group": "P4/nmm", "property": "band gap under pressure", "method": {"name": "r²SCAN, from cells of slightly less and more volume with the shape and atoms relaxed, at 0 K", "program": "our DFT code", "known_error": "In our tests of r²SCAN on nine mostly stiff crystals without moments, the gap's dE/d ln V was on average 1.0 eV from the measured one and its dE/dP 7 meV per GPa, though a soft crystal's error per GPa can be many times that; none of those tests used our PAW files with 4f in the core."}, "notes": ["With 4f held in the core, the band edges are those of the other electrons, and the real crystal may have a 4f level between them.", "The slopes leave out spin–orbit coupling, which can change them.", "The remaining notes are on the crystal's structure and ground state.", "Nd is calculated as trivalent, with its 4f electrons held in the core, so their moment and levels are left out. Its PAW file is pslibrary's, regenerated with an added f projector that was set by agreement with VASP.", "The gap in r²SCAN is usually too narrow, but the 4f levels that are left out, above all Pr's and Tb's, can really lie inside a wide gap, and make the real one narrower still.", "The ground state's values with spin–orbit coupling are our DFT code's without it, plus the changes that VASP finds in r²SCAN, since our DFT code can't add it with our PAW files that hold 4f electrons in the core."], "caution": "Some of these results are doubtful; see the notes after them.", "structure": {"origin_choice": 2, "cell": {"a": 5.742, "c": 8.246}, "sites": [["K", "2a", 0.75, 0.25, 0], ["Na", "2c", 0.25, 0.25, 0.2409], ["Nd", "2b", 0.75, 0.25, 0.5], ["Ta", "2c", 0.25, 0.25, 0.7431], ["O", "2c", 0.25, 0.25, 0.9664], ["O", "8j", 0.0201, 0.0201, 0.6726]], "relaxed_in": "r²SCAN", "starting_structure": "a calculated one from the Materials Project"}, "values": {"gap_slope_with_pressure_meV_per_GPa": 9.7, "gap_slope_with_log_volume_eV": -0.8, "least_direct_gap_slope_with_log_volume_eV": -0.8, "hydrostatic_bulk_modulus_GPa": 81.7}, "ground_state": {"method": "r²SCAN", "program": "our DFT code", "energy_above_hull_meV_per_atom": 0, "band_gap_eV": 3.94, "band_gap_with_spin_orbit_eV": 3.93, "magnetic_order_without_4f_moments": "none"}, "notes_on_the_results": {"notes": ["With 2% less and more volume (steps of 0.02 in ln V), and the shape and atoms relaxed, the pressure changes by +1.72 and −1.55 GPa, which is a bulk modulus of 81.7 GPa. Each 1% of volume changes a by 0.25% and c by 0.49%.", "The r²SCAN gap changes by +14 meV when squeezed and by −18 meV when stretched, so dE/d ln V is −0.80 eV and dE/dP is 9.7 meV per GPa.", "The gap stays direct, so the least direct gap has nearly the same slope.", "A slope of under 1 eV in the volume is within the method's error, so even its sign is unsure."]}, "run_times": {"this_property": ["Our DFT code, r²SCAN relaxation in a fixed cell, 5 runs (18 atoms, 150 k-points): from 8 s (1 step) to 17 s (5 steps) on 16 vCPUs (AMD EPYC), summing to 67 s.", "Our DFT code, r²SCAN single point with band energies, 3 runs (18 atoms, 36 k-points, bands at 16 k-points): 11 to 12 s each on 4 vCPUs (AMD EPYC), summing to 34 s.", "Together these used 20 vCPU-minutes."]}}